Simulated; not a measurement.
{"reaction": "Co(CO)2(NO)(PEt3) → Co(CO)(NO)(PEt3) + CO", "what": "Loss of CO from dicarbonyl(nitrosyl)(triethylphosphine)cobalt as a neutral molecule, in the gas", "ligands": {"CO": "carbonyl", "NO": "nitrosyl", "PEt3": "triethylphosphine"}, "about": "Each species is calculated as one uncharged molecule in vacuum, in its lowest form found, whatever its form in a real solid, liquid or vapour. Molecules are chosen to fill series, and some have never been made.", "series": ["Loss of CO from Co(CO)2(NO)Z (Z neutral) as a neutral molecule, in the gas"], "method": {"program": "The DFT code, in Gaussian basis sets, with all electrons and scalar relativity (X2C).", "structures": "Shapes, conformers and spins were searched with the learned potential OrbMol-v2. The lowest few of each spin were then relaxed in PBE0-D3(BJ), which also gave the harmonic vibrations. That used x2c-TZVPPall on C and H, and the energies' basis on other atoms.", "energies": "Single points on those structures, each with a search for lower electronic states, in x2c-TZVPPall (quadruple zeta from K on) with added diffuse functions, and with no counterpoise correction. Open shells are unrestricted, and so is a singlet where that lowers it. Each species has the spin that is lowest in ωB97M-V, which is the main method. ωB97M(2) is a double hybrid. Its second-order term can fail badly for a partly filled d shell, above all in the first row.", "thermal_terms": "An ideal gas at 1 bar, of rigid rotors with PBE0-D3(BJ)'s unscaled harmonic vibrations. The entropy of modes under about 100 cm⁻¹ is damped by Grimme's formula. Only one conformer counts, so entropies and free energies of floppy molecules are rough. All the methods share these terms, and the spin–orbit shift.", "charges_and_bond_orders": "Intrinsic charges and spin populations come from the DFT code's own form of intrinsic atomic orbitals, and bond orders are Wiberg–Mayer indices in similar orbitals.", "spin_orbit_coupling": "Only degenerate radicals' first-order lowering is counted, from their PBE0 orbitals, or for a free atom from the DFT code's built-in PBE atom."}, "check_against_measurements": "On 25 measured binding enthalpies of neutral ligands (mostly CO on transition metals, and amines and ethers on group 13), ωB97M-V is off by a mean of 13 kJ/mol (12%), and misses the marks that were set beforehand. Its changes between like molecules are 52% off, and 23 of the 27 clear ones have the right sign. The other methods' mean errors are PBE0-D3(BJ) 14% (a miss), r²SCAN-D4 17% (a miss), ωB97M(2) 27% (a miss), CCSD(T) 9.9% on 18. CCSD(T)'s leaves out 2 cases with a free Cu atom or opposed spins, withheld by a rule made after this check showed that such values can be far off.", "check_of_the_search": "Of 139 random reactions that were searched again, with 2.5 times the effort and other random starts, 0 of 263 species and 2 of 32 saddles came out over 4 kJ/mol lower. The largest fall in a barrier was 41 kJ/mol (13%). The reaction enthalpies moved by a mean of 0.1 kJ/mol (0.04%). That leaves out 1 whose repeat hadn't ended.", "doubts": ["Some of these results are doubtful; see the notes after them."], "products_less_reactants": {"enthalpy_at_298_K_kJ_per_mol": {"ωB97M-V": 125.2, "PBE0-D3(BJ)": 157.2, "r²SCAN-D4": 214.7, "ωB97M(2)": 301.3}, "agreement": "The 4 values agree on its sign. They span 176 kJ/mol, or 141% of ωB97M-V's.", "no_value": {"CCSD(T)": "A species has opposed spins, which this run wasn't set up to hold."}, "its_parts_kJ_per_mol": {"ωB97M-V electronic energy": 133.6, "spin–orbit shift": 0.0, "PBE0-D3(BJ) zero-point energy": -12.5, "heating to 298 K": 4.1}, "PBE0-D3(BJ)_entropy_at_298_K_J_per_mol_K": 169, "ωB97M-V_Gibbs_energy_at_1_bar_kJ_per_mol": {"298 K": 75, "500 K": 40, "700 K": 5}, "D3(BJ)_dispersion's_part_of_PBE0's_value_kJ_per_mol": 15.0}, "the_broken_bond_in_PBE0-D3(BJ)": {"ligand": "CO", "distances_Å": {"Co–C": 1.774}, "bond_order": 0.75, "relaxed_force_constant_N_per_m": 264, "ligand's_intrinsic_charge_e": -0.25, "ligand's_Bader_charge_e": -0.22, "electronic_energy_to_part_the_unrelaxed_fragments_kJ_per_mol": 194, "their_relaxation_afterwards_kJ_per_mol": {"the rest": -27, "the ligand": -2}}, "ceilings_on_the_rate": {"method": "A rough ceiling, as no path was searched: the equilibrium constant, times the rate at which the two products would rejoin if every collision of hard spheres 5 Å across did so, and at most kT/h. A barrier to rejoining, a change of spin or the need to line up makes the real rate lower, perhaps by powers of ten. It's the forward rate alone, in the high-pressure limit, so a small molecule at a reactor's pressure can be far slower, and a surface far faster. The rates aren't checked against measurements, and an error of 10 kJ/mol changes one 8-fold at 300 °C. The methods share their entropies, whose error can be tenfold too, and isn't in the spread.", "200 °C": {"log10_of_the_rate_per_s": {"ωB97M-V": 5.0, "PBE0-D3(BJ)": 1.5, "r²SCAN-D4": -4.9, "ωB97M(2)": -14.5}, "spread_across_methods_in_powers_of_ten": 19.4, "in_ωB97M-V": {"set_by": "the products' parting", "ΔH_kJ_per_mol": 125, "log10_of_the_prefactor_of_exp(−ΔH/RT)_per_s": 18.7}}, "300 °C": {"log10_of_the_rate_per_s": {"ωB97M-V": 7.4, "PBE0-D3(BJ)": 4.5, "r²SCAN-D4": -0.8, "ωB97M(2)": -8.7}, "spread_across_methods_in_powers_of_ten": 16.0, "in_ωB97M-V": {"set_by": "the products' parting", "ΔH_kJ_per_mol": 124, "log10_of_the_prefactor_of_exp(−ΔH/RT)_per_s": 18.7}}, "400 °C": {"log10_of_the_rate_per_s": {"ωB97M-V": 9.0, "PBE0-D3(BJ)": 6.6, "r²SCAN-D4": 2.1, "ωB97M(2)": -4.6}, "spread_across_methods_in_powers_of_ten": 13.7, "in_ωB97M-V": {"set_by": "the products' parting", "ΔH_kJ_per_mol": 123, "log10_of_the_prefactor_of_exp(−ΔH/RT)_per_s": 18.6}}}, "species": [{"species": "Co(CO)2(NO)(PEt3)", "name": "dicarbonyl(nitrosyl)(triethylphosphine)cobalt", "formula": "C8H15CoNO3P", "spin": "singlet", "⟨S²⟩_in_ωB97M-V": 0.5, "starts_relaxed": {"by the learned potential": 32, "by DFT, until clearly higher": 3}, "in_PBE0-D3(BJ)": {"bonds_to_the_centre": [{"ligand": "CO", "count": 2, "distances_Å": {"Co–C": 1.774}, "bond_order": 0.75, "relaxed_force_constant_N_per_m": 264, "ligand's_intrinsic_charge_e": -0.25}, {"ligand": "NO", "count": 1, "distances_Å": {"Co–N": 1.639}, "bond_order": 1.05, "relaxed_force_constant_N_per_m": 313, "ligand's_intrinsic_charge_e": -0.35}, {"ligand": "PEt3", "count": 1, "distances_Å": {"Co–P": 2.19}, "bond_order": 0.39, "relaxed_force_constant_N_per_m": 141, "ligand's_intrinsic_charge_e": 0.25}], "angles_degrees": {"C–Co–C": [103], "C–Co–N": [121], "C–Co–P": [100], "N–Co–P": [110]}, "centre's_charge_e": {"intrinsic": 0.6, "Bader": 0.57}, "centre's_intrinsic_spin_population": 0.72, "dipole_moment_D": 5.0, "highest_filled_level_eV": -6.04, "orbital_gap_eV": 4.92, "zero_point_energy_kJ_per_mol": 592.9, "entropy_at_298_K_J_per_mol_K": 588, "strongest_harmonic_infrared_bands_[cm⁻¹,km/mol]": [[613, 80], [1881, 1186], [2078, 1002], [2118, 580], [3131, 70]], "atoms_Å": "Co 0.000 0.000 0.000; C -0.394 -1.676 -0.426; O -0.652 -2.761 -0.671; C -0.446 0.894 -1.465; O -0.747 1.489 -2.392; N 1.383 0.355 0.804; O 2.324 0.632 1.423; C -3.784 -0.332 -0.473; C -3.324 0.801 0.430; P -1.725 0.479 1.262; C -2.168 -0.793 2.503; C -0.999 -1.213 3.379; C -1.496 1.979 2.287; C -1.142 3.218 1.480; H -3.948 -1.255 0.085; H -3.046 -0.540 -1.249; H -4.723 -0.074 -0.965; H -3.189 1.714 -0.156; H -4.070 1.021 1.199; H -2.544 -1.652 1.943; H -2.999 -0.412 3.106; H -1.295 -2.016 4.056; H -0.167 -1.572 2.771; H -0.632 -0.386 3.988; H -0.691 1.750 2.989; H -2.406 2.135 2.876; H -1.938 3.491 0.785; H -0.975 4.071 2.139; H -0.234 3.055 0.899"}}, {"species": "Co(CO)(NO)(PEt3)", "name": "carbonyl(nitrosyl)(triethylphosphine)cobalt", "formula": "C7H15CoNO2P", "spin": "singlet", "⟨S²⟩_in_ωB97M-V": 1.173, "starts_relaxed": {"by the learned potential": 32, "by DFT, until clearly higher": 4}, "in_PBE0-D3(BJ)": {"bonds_to_the_centre": [{"ligand": "CO", "count": 1, "distances_Å": {"Co–C": 1.769}, "bond_order": 0.9, "relaxed_force_constant_N_per_m": 278, "ligand's_intrinsic_charge_e": -0.28}, {"ligand": "NO", "count": 1, "distances_Å": {"Co–N": 1.687}, "bond_order": 0.92, "relaxed_force_constant_N_per_m": 287, "ligand's_intrinsic_charge_e": -0.46}, {"ligand": "PEt3", "count": 1, "distances_Å": {"Co–P": 2.235}, "bond_order": 0.42, "relaxed_force_constant_N_per_m": 120, "ligand's_intrinsic_charge_e": 0.18}], "angles_degrees": {"C–Co–N": [127], "C–Co–P": [106], "N–Co–P": [120]}, "centre's_charge_e": {"intrinsic": 0.57, "Bader": 0.62}, "centre's_intrinsic_spin_population": -1.43, "dipole_moment_D": 5.85, "highest_filled_level_eV": -5.41, "orbital_gap_eV": 3.62, "zero_point_energy_kJ_per_mol": 567.0, "entropy_at_298_K_J_per_mol_K": 560, "strongest_harmonic_infrared_bands_[cm⁻¹,km/mol]": [[770, 66], [1822, 856], [2078, 972], [3053, 67], [3130, 110]], "atoms_Å": "Co 0.000 0.000 0.000; C 1.677 -0.508 -0.244; O 2.773 -0.763 -0.461; N -0.533 1.404 0.768; O -0.881 2.424 1.238; C -0.336 -3.476 -1.524; C -1.536 -2.578 -1.779; P -1.129 -0.788 -1.760; C -2.755 -0.008 -2.086; C -3.695 -0.068 -0.893; C -0.244 -0.559 -3.348; C 0.201 0.876 -3.581; H 0.439 -3.342 -2.280; H 0.116 -3.265 -0.553; H -0.630 -4.526 -1.536; H -2.296 -2.737 -1.010; H -2.005 -2.810 -2.741; H -3.199 -0.476 -2.970; H -2.547 1.034 -2.342; H -3.960 -1.095 -0.637; H -4.623 0.465 -1.106; H -3.236 0.390 -0.016; H -0.888 -0.912 -4.160; H 0.626 -1.219 -3.313; H 0.772 0.957 -4.506; H -0.650 1.555 -3.659; H 0.830 1.226 -2.761"}}, {"species": "CO", "name": "carbon monoxide", "formula": "CO", "smiles": "[C-]#[O+]", "spin": "singlet"}], "notes_on_the_results": {"doubts": ["Without the double hybrid the functionals' values of the reaction energy still span 89 kJ/mol, and no CCSD(T) decides between them.", "The reaction energy by ωB97M(2) lies 87 kJ/mol outside the range of ωB97M-V, PBE0-D3(BJ) and r²SCAN-D4. Either side may be wrong, as where one determinant describes a species badly.", "In ωB97M-V, Co(CO)2(NO)(PEt3) is a mixture of spins (⟨S²⟩ is 0.50, against 0.00 for a pure singlet), and its energy isn't corrected for that.", "The DFT code warned of Co(CO)2(NO)(PEt3) in r²SCAN-D4 (changed spin), so that method's value is less sure.", "In ωB97M-V, Co(CO)(NO)(PEt3) is a mixture of spins (⟨S²⟩ is 1.17, against 0.00 for a pure singlet), and its energy isn't corrected for that."]}, "run_times": ["search over shapes, conformers and spins, with the learned potential OrbMol-v2, 3 runs (2 to 29 atoms): 11 to 272 s each on 4 vCPUs (AMD EPYC, Intel Xeon).", "PBE0-D3(BJ) relaxations and vibrations, in the DFT code, 2 runs (27 to 29 atoms): 2,362 to 2,626 s each on 16 vCPUs (AMD EPYC).", "single points in four functionals, with PBE0's charges and bond orders, in the DFT code, 2 runs (27 to 29 atoms): 603 to 841 s each on 16 vCPUs (AMD EPYC).", "PBE0-D3(BJ) relaxations and vibrations, in the DFT code (2 atoms): 6 s on 4 vCPUs (AMD EPYC).", "single points in four functionals, with PBE0's charges and bond orders, in the DFT code (2 atoms): 9 s on 4 vCPUs (AMD EPYC).", "CCSD(T) in a triple-zeta basis, and MP2 in a quadruple-zeta one, in the DFT code (29 atoms): 237 s on one H200.", "CCSD(T) in a triple-zeta basis, and MP2 in a quadruple-zeta one, in the DFT code, 3 runs (27 to 29 atoms): 176 to 262 s each on one H100.", "CCSD(T) in a triple-zeta basis, and MP2 in a quadruple-zeta one, in the DFT code (2 atoms): 3 s on 4 vCPUs (AMD EPYC).", "PBE0-D3(BJ) single points of the two unrelaxed fragments, in the DFT code (27 atoms): 176 s on 8 vCPUs (AMD EPYC)."]}